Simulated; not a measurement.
{"formula": "Sr2PdAu3As4", "space_group": "P-4m2", "property": "plasma frequency and Fermi velocity", "method": {"name": "r²SCAN", "program": "The DFT code and BoltzTraP2 26.3.1", "known_error": "In our tests on 28 metals, its plasma frequencies missed the measured ones by 13% in the median and were mostly too high, most of all in the magnets Fe and FeSn, at 1.7 and 2.6 times the measured."}, "notes": ["BoltzTraP2 interpolated the bands from 605 irreducible k-points. The sums over the Fermi surface are at 300 K, without spin–orbit coupling. The plasma frequency is Drude's, unscreened. All electrons are taken to have one mean free path λ, which isn't calculated. Correlations that make electrons heavier are left out."], "structure": {"cell": {"a": 4.543, "c": 10.491}, "sites": [["Sr", "2g", 0, 0.5, 0.2458], ["Pd", "1a", 0, 0, 0], ["Au", "1b", 0.5, 0.5, 0], ["Au", "2g", 0, 0.5, 0.6321], ["As", "1c", 0.5, 0.5, 0.5], ["As", "1d", 0, 0, 0.5], ["As", "2g", 0, 0.5, 0.873]], "relaxed_in": "r²SCAN", "starting_structure": "a calculated one from the Alexandria database"}, "values": {"plasma_frequency_eV": 3.85, "rms_fermi_velocity_1e5_m_per_s": 5.74, "resistivity_times_mean_free_path_1e-16_ohm_m2": 20.7, "lowest_plasma_frequency_eV": 2.58, "highest_plasma_frequency_eV": 4.35, "resistivity_times_mean_free_path_along_best_axis_1e-16_ohm_m2": 16.9, "resistivity_times_mean_free_path_along_worst_axis_1e-16_ohm_m2": 37.9}, "ground_state": {"method": "r²SCAN", "program": "dft", "energy_above_hull_meV_per_atom": 127, "magnetic_order": "none"}, "notes_on_the_results": {"notes": ["The plasma frequency is 4.35 eV in the ab plane and 2.58 along c, with a root mean square of 3.85. On their own k-mesh, these sums have 0.37 states per eV and atom at the Fermi level.", "The resistivity times λ is 16.9 × 10⁻¹⁶ Ω m² in the ab plane and 37.9 along c, with a harmonic mean of 20.7."]}, "run_times": {"this_property": ["r²SCAN single point with band energies (10 atoms, 196 k-points, bands at 50 k-points): 48 s on 4 vCPUs (Intel Xeon).", "r²SCAN single point with band energies, 6 runs (10 atoms, 196 k-points): from 12 s (bands at 105 k-points) to 55 s (bands at 320 k-points) on 16 vCPUs, summing to 2.7 min.", "BoltzTraP2, band interpolation and Boltzmann transport, 4 runs (10 atoms, 6 bands): from 5 s (50 irreducible k-points) to 7 s (605 irreducible k-points) on 4 vCPUs (AMD EPYC), summing to 23 s.", "Together these used 48 vCPU-minutes."]}}